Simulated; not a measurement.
{"material": "amorphous SiO₂/largely crystalline HfO₂ with an oxide layer of 75% W and 25% Na", "family": "dipole layers between amorphous silica and largely crystalline hafnia", "design": {"dopant": "W", "codopant": "Na", "share": 25}, "added_cations_1e14_per_cm2": {"Na": 1.81, "W": 5.44}, "method": "Learned potentials made this structure. NEP89 quenched the two films, and PET-MAD relaxed them, and then, with every mass set to 25 u, melted the middle of the stack at 5000 K, held it at 3200 K for 4.5 ps, cooled it to 1400 K in 9 ps and then to 100 K, and relaxed it. r²SCAN at 500 eV (PAW, Γ point, dipole correction) then relaxed it for up to 12 steps, towards 0.12 eV/Å. Atoms tagged 0 stayed where the potentials put them, and those tagged 2 moved as one body. The undoped stacks' and crystalline oxides' values were calculated beforehand in the DFT code, with the same PAW files. A threshold shift is the vacuum step of a blank, which is the same stack with a layer of HfO₂, less this stack's.", "check_against_measurements": "This method missed its check: for six elements, differences between mean shifts were 0.32 V off, where 0.25 was allowed and predicting no change gives 0.44. That supports a large change's direction, and not its size. The other quantities are unchecked. No measured shift was compared for Na. No measured shift was compared for W.", "limits": "There is no silicon channel, gate metal or fixed charge, and the layer was put at the interface by hand. The potentials have no explicit long-range electrostatics. PET-MAD's energies favour large dipoles more than r²SCAN's do, so it probably exaggerates differences between layers. The slab's free faces can set its gap. The melt's height is fixed by an assumed volume for each oxide, which the added thickness mostly repeats.", "note": "This is one small glass. Its step scatters from glass to glass by 0.6 to 1.2 V, depending on the layer, so only the mean of many is a prediction. A state's shares are as the DFT code divides it among the atoms, and another division would give other shares.", "zero_of_the_shifts": "The blank only adds HfO₂ to HfO₂, which should shift nothing, yet its vacuum step lies 0.26 ± 0.05 V from that of the stack with no layer, for an unknown cause. So the zero of these shifts is unsure by about that much, and those from the blank were mostly more negative than the measured ones.", "threshold_shift_of_all_cells_V": {"mean": -0.614, "standard_error": 0.08, "cells": 126, "mean_from_the_stack_with_no_layer": -0.355}, "r2SCAN": {"vacuum_step_hafnia_less_silica_eV": -1.747, "slab_gap_eV": 2.376, "highest_filled_state_shares": {"Si": 0.04, "O": 0.95, "Hf": 0.0, "W": 0.0, "Na": 0.0}, "lowest_empty_state_shares": {"Si": 0.01, "O": 0.39, "Hf": 0.05, "W": 0.54, "Na": 0.0}, "threshold_shift_V": 0.142, "largest_force_left_eV_per_angstrom": 0.076, "dopants": {"Na": {"effective_coordination_number": 4.1, "oxygen_bond_angstrom": 2.43, "share_of_its_oxygens_on_Si": 0.78, "share_of_its_oxygens_on_Hf": 0.11}, "W": {"effective_coordination_number": 4.58, "oxygen_bond_angstrom": 1.837, "share_of_its_oxygens_on_Si": 0.33, "share_of_its_oxygens_on_Hf": 0.5}}, "Si_O_Si_bridges": 43, "oxygens_on_one_Si": 11, "O_O_bonds": 0}, "structure_from_the_learned_potentials": {"cell_angstrom": [10.5, 10.5, 30.0], "elements": "Si Si O O Si O O Si O Si Si Si O O O O Si Si O O O O Si O O O O O Si O Si O O O O O Si O Si O Si O O O O O O O O O Si O Si Si Si Si O Si O O O O O Si Si O O O O O O Si O Hf O Hf O O O O O O O O O Hf O Hf Hf O O O O O O Hf Hf O Hf Hf O O O O O O Hf Hf O Hf Hf Hf O O Hf O Hf O O Hf O Hf O O Hf Hf O Hf O O O O O O Hf O O O O Hf O Hf O O O O W O O Na O O O O O O O O O O W O W O O O W W W Na O", "tags": "011000010001101000101101010110100101011010111000000101110001111011010101222121111121211212211212111121122221112122212222222212112221112211221111111111111111111111111111111", "positions_angstrom": [[4.136, 7.156, 6.296], [7.948, 9.556, 12.273], [5.068, 3.7, 10.992], [8.192, 3.64, 8.614], [0.783, 10.255, 5.948], [3.46, 0.611, 8.98], [5.888, 6.121, 8.515], [3.838, 6.523, 11.439], [10.328, 5.417, 7.893], [1.398, 2.364, 6.442], [1.23, 7.497, 5.867], [7.824, 5.917, 13.528], [8.246, 8.615, 11.038], [1.045, 3.868, 6.018], [3.326, 0.429, 11.568], [9.166, 0.664, 8.813], [3.33, 0.616, 7.373], [4.938, 7.411, 8.911], [9.182, 9.948, 13.339], [4.761, 0.127, 6.833], [10.12, 2.854, 10.124], [9.305, 5.339, 13.905], [5.347, 4.935, 7.492], [1.069, 0.732, 10.088], [4.253, 4.158, 8.402], [6.742, 9.116, 13.244], [7.31, 9.97, 7.049], [1.244, 6.453, 9.9], [8.912, 7.05, 10.896], [4.71, 5.647, 6.177], [8.819, 3.824, 10.113], [0.608, 2.029, 7.822], [0.932, 1.259, 5.312], [2.758, 2.756, 10.176], [3.703, 7.352, 7.855], [3.29, 5.348, 10.488], [5.804, 9.42, 7.117], [8.274, 1.805, 13.715], [0.368, 5.067, 13.855], [8.168, 1.87, 6.668], [10.472, 1.554, 9.233], [9.794, 10.191, 6.544], [0.686, 3.548, 14.459], [7.452, 0.492, 11.577], [2.504, 7.258, 12.049], [0.265, 6.257, 5.424], [1.03, 7.616, 7.496], [5.348, 8.243, 6.049], [2.071, 10.156, 6.966], [5.714, 8.797, 8.621], [7.937, 3.423, 7.041], [7.89, 3.136, 11.313], [8.584, 0.428, 7.291], [2.649, 1.106, 10.329], [3.825, 3.927, 9.952], [1.11, 6.524, 11.504], [6.418, 3.913, 6.864], [10.377, 4.962, 6.331], [2.784, 7.264, 5.439], [4.593, 7.596, 10.481], [10.27, 7.312, 11.87], [9.128, 5.341, 10.478], [1.147, 6.16, 14.845], [0.256, 6.779, 8.662], [7.453, 1.944, 12.305], [7.34, 1.853, 17.689], [2.973, 2.084, 6.743], [9.452, 7.467, 9.324], [0.846, 8.879, 5.097], [1.05, 5.137, 12.402], [8.918, 4.305, 6.086], [8.657, 0.444, 14.523], [3.548, 0.268, 24.839], [10.168, 7.265, 23.376], [6.034, 2.016, 23.076], [8.416, 5.396, 20.581], [6.032, 5.515, 23.083], [4.524, 7.268, 21.25], [5.322, 10.357, 16.888], [6.778, 9.14, 19.205], [4.741, 5.466, 19.071], [1.799, 5.732, 20.115], [0.783, 9.014, 23.083], [9.972, 5.586, 19.182], [0.781, 5.516, 23.089], [0.51, 7.264, 19.668], [7.585, 0.614, 20.29], [2.255, 2.016, 24.468], [3.394, 0.181, 17.103], [8.797, 3.764, 24.844], [8.758, 2.021, 22.88], [1.456, 10.481, 18.121], [9.891, 9.102, 19.306], [3.51, 2.023, 22.884], [7.372, 5.339, 18.651], [10.168, 3.766, 23.372], [3.823, 1.952, 20.663], [4.281, 8.144, 18.888], [0.598, 3.887, 19.422], [8.692, 2.193, 20.772], [6.033, 9.015, 23.08], [6.436, 7.773, 16.857], [10.215, 3.803, 21.217], [3.509, 9.014, 22.887], [3.546, 3.765, 24.842], [8.755, 5.515, 22.887], [2.254, 5.514, 24.472], [3.764, 9.104, 20.552], [3.962, 0.26, 19.038], [8.318, 9.103, 20.654], [2.254, 9.014, 24.471], [6.119, 0.541, 18.647], [8.797, 0.268, 24.834], [8.795, 7.265, 24.846], [7.503, 9.014, 24.468], [9.81, 7.269, 21.229], [10.171, 0.266, 23.367], [6.356, 3.764, 24.893], [3.506, 5.515, 22.886], [7.505, 2.016, 24.464], [3.545, 7.265, 24.84], [4.921, 0.266, 23.369], [6.358, 0.267, 24.893], [1.106, 3.764, 24.899], [3.675, 5.475, 20.747], [7.503, 5.514, 24.47], [7.365, 7.155, 20.481], [4.262, 3.713, 17.937], [1.108, 0.266, 24.894], [1.105, 7.268, 24.903], [6.355, 7.266, 24.896], [9.902, 0.116, 21.261], [8.736, 3.932, 16.32], [4.851, 0.245, 21.272], [4.917, 3.765, 23.368], [8.757, 9.012, 22.885], [4.515, 3.756, 21.333], [2.65, 3.348, 19.495], [0.783, 2.017, 23.08], [4.918, 7.263, 23.37], [1.792, 8.758, 20.245], [6.039, 7.192, 18.796], [7.502, 3.72, 21.106], [5.236, 2.422, 19.21], [3.583, 2.117, 17.012], [6.759, 4.683, 13.753], [0.637, 2.24, 15.739], [8.953, 3.356, 19.016], [3.908, 3.722, 13.845], [5.288, 10.127, 10.649], [2.154, 0.632, 20.812], [0.799, 3.04, 17.289], [7.423, 7.051, 14.632], [5.941, 4.001, 16.918], [9.74, 1.07, 15.61], [4.826, 8.609, 14.741], [0.139, 1.768, 19.575], [3.118, 5.526, 16.865], [1.912, 1.08, 15.471], [7.76, 6.498, 12.058], [0.764, 0.053, 19.788], [4.81, 5.897, 12.533], [5.256, 4.019, 12.859], [7.628, 10.108, 15.465], [5.964, 2.278, 12.872], [0.858, 7.112, 17.566], [7.642, 3.691, 17.622], [6.487, 8.574, 15.194], [2.053, 6.831, 16.318], [3.086, 9.464, 13.161], [2.714, 8.46, 16.125]]}, "structure_after_r2SCAN": {"cell_angstrom": [10.5, 10.5, 30.0], "elements": "Si Si O O Si O O Si O Si Si Si O O O O Si Si O O O O Si O O O O O Si O Si O O O O O Si O Si O Si O O O O O O O O O Si O Si Si Si Si O Si O O O O O Si Si O O O O O O Si O Hf O Hf O O O O O O O O O Hf O Hf Hf O O O O O O Hf Hf O Hf Hf O O O O O O Hf Hf O Hf Hf Hf O O Hf O Hf O O Hf O Hf O O Hf Hf O Hf O O O O O O Hf O O O O Hf O Hf O O O O W O O Na O O O O O O O O O O W O W O O O W W W Na O", "tags": "011000010001101000101101010110100101011010111000000101110001111011010101222121111121211212211212111121122221112122212222222212112221112211221111111111111111111111111111111", "positions_angstrom": [[4.136, 7.156, 6.296], [7.916, 9.588, 12.173], [5.056, 3.687, 10.989], [8.192, 3.64, 8.614], [0.783, 10.255, 5.948], [3.46, 0.611, 8.98], [5.888, 6.121, 8.515], [3.812, 6.498, 11.423], [10.328, 5.417, 7.893], [1.398, 2.364, 6.442], [1.23, 7.497, 5.867], [7.818, 5.954, 13.396], [8.168, 8.577, 10.992], [1.045, 3.868, 6.018], [3.312, 0.418, 11.57], [9.166, 0.664, 8.813], [3.33, 0.616, 7.373], [4.938, 7.411, 8.911], [9.176, 9.859, 13.226], [4.761, 0.127, 6.833], [10.132, 2.833, 10.118], [9.285, 5.325, 13.752], [5.347, 4.935, 7.492], [1.07, 0.708, 10.081], [4.253, 4.158, 8.402], [6.62, 9.332, 13.117], [7.31, 9.97, 7.049], [1.293, 6.548, 9.855], [8.888, 7.036, 10.828], [4.71, 5.647, 6.177], [8.853, 3.826, 10.096], [0.608, 2.029, 7.822], [0.932, 1.259, 5.312], [2.747, 2.744, 10.17], [3.703, 7.352, 7.855], [3.267, 5.332, 10.465], [5.804, 9.42, 7.117], [8.313, 1.708, 13.68], [0.325, 4.992, 13.622], [8.168, 1.87, 6.668], [10.48, 1.535, 9.228], [9.794, 10.191, 6.544], [0.615, 3.454, 14.143], [7.532, 0.544, 11.455], [2.478, 7.232, 12.047], [0.265, 6.257, 5.424], [1.03, 7.616, 7.496], [5.348, 8.243, 6.049], [2.071, 10.156, 6.966], [5.714, 8.797, 8.621], [7.937, 3.423, 7.041], [7.93, 3.192, 11.333], [8.584, 0.428, 7.291], [2.647, 1.094, 10.323], [3.816, 3.91, 9.946], [1.088, 6.547, 11.44], [6.418, 3.913, 6.864], [10.377, 4.962, 6.331], [2.784, 7.264, 5.439], [4.57, 7.582, 10.478], [10.239, 7.317, 11.822], [9.22, 5.336, 10.421], [1.179, 6.054, 14.575], [0.256, 6.779, 8.662], [7.507, 1.948, 12.27], [7.408, 1.551, 17.249], [2.973, 2.084, 6.743], [9.436, 7.473, 9.283], [0.846, 8.879, 5.097], [1.008, 5.085, 12.182], [8.918, 4.305, 6.086], [8.655, 0.301, 14.454], [3.586, -0.039, 24.415], [10.206, 6.958, 22.952], [6.072, 1.709, 22.652], [8.488, 5.105, 20.178], [6.07, 5.208, 22.659], [4.55, 6.956, 20.834], [5.343, 9.912, 16.335], [6.936, 8.824, 18.68], [4.806, 5.158, 18.647], [1.855, 5.411, 19.737], [0.821, 8.707, 22.66], [10.039, 5.277, 18.761], [0.818, 5.209, 22.665], [0.579, 6.944, 19.258], [7.634, 0.315, 19.824], [2.293, 1.709, 24.044], [3.394, -0.059, 16.661], [8.834, 3.457, 24.42], [8.795, 1.714, 22.456], [1.542, 10.217, 17.712], [9.978, 8.802, 18.871], [3.548, 1.716, 22.46], [7.487, 4.99, 18.235], [10.206, 3.459, 22.949], [3.933, 1.653, 20.222], [4.359, 7.878, 18.51], [0.715, 3.613, 19.041], [8.748, 1.891, 20.352], [6.071, 8.708, 22.656], [6.297, 7.403, 16.476], [10.24, 3.512, 20.806], [3.546, 8.707, 22.463], [3.584, 3.458, 24.418], [8.792, 5.208, 22.464], [2.292, 5.207, 24.048], [3.803, 8.817, 20.158], [4.1, -0.019, 18.544], [8.392, 8.787, 20.195], [2.292, 8.707, 24.047], [6.23, 0.19, 18.162], [8.834, -0.039, 24.41], [8.833, 6.958, 24.422], [7.541, 8.707, 24.044], [9.85, 6.971, 20.805], [10.209, -0.041, 22.943], [6.393, 3.457, 24.47], [3.543, 5.208, 22.462], [7.543, 1.709, 24.04], [3.583, 6.958, 24.417], [4.959, -0.041, 22.946], [6.396, -0.04, 24.47], [1.143, 3.457, 24.476], [3.744, 5.148, 20.328], [7.541, 5.207, 24.047], [7.418, 6.86, 20.062], [4.434, 3.404, 17.508], [1.146, -0.04, 24.47], [1.143, 6.96, 24.48], [6.393, 6.959, 24.472], [9.958, -0.196, 20.827], [8.982, 3.539, 15.942], [4.931, -0.068, 20.838], [4.955, 3.458, 22.944], [8.795, 8.705, 22.462], [4.612, 3.448, 20.911], [2.78, 3.064, 19.102], [0.821, 1.71, 22.656], [4.956, 6.956, 22.946], [1.837, 8.44, 19.841], [6.076, 6.878, 18.368], [7.565, 3.416, 20.653], [5.349, 2.13, 18.77], [3.758, 1.84, 16.544], [6.748, 4.751, 13.748], [0.539, 2.193, 15.459], [9.059, 2.978, 18.583], [3.959, 3.674, 13.86], [5.277, 10.06, 10.788], [2.301, 0.257, 20.367], [0.956, 2.973, 16.987], [7.546, 7.214, 14.366], [6.1, 3.696, 16.482], [9.786, 0.857, 15.525], [4.768, 8.222, 14.307], [0.29, 1.474, 19.222], [3.384, 5.603, 16.349], [1.85, 1.104, 15.124], [7.688, 6.398, 11.876], [0.843, -0.262, 19.374], [4.77, 5.854, 12.514], [5.285, 4.005, 12.852], [7.666, 9.94, 15.386], [6.025, 2.277, 12.855], [1.076, 6.921, 17.232], [7.791, 3.372, 17.201], [6.32, 8.537, 14.99], [2.204, 6.805, 15.898], [2.913, 9.376, 13.052], [2.679, 8.525, 15.673]]}, "run_times": ["melt and quench of 2 cells with the learned potential PET-MAD, 64 runs (171 atoms): 2,325 to 6,696 s each on 4 vCPUs (AMD EPYC, Intel Xeon).", "r²SCAN relaxation, 127 runs (171 atoms): 141 to 1,203 s each on 16 vCPUs (AMD EPYC, Intel Xeon).", "HSE06 single point, 4 runs (171 atoms): 728 to 1,085 s each on 16 vCPUs (AMD EPYC, Intel Xeon)."]}